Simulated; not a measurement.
{"formula": "La4AuAsTe2", "space_group": "P2/m", "property": "orbital make-up of the electronic states", "method": {"name": "r²SCAN+rVV10, with Löwdin's projections of the states", "program": "our DFT code", "known_error": "In our tests on 61 crystals, our DFT code and VASP agreed within 0.05 eV on a centre and 1 point on a share nine times in ten, but another choice of orbitals often changes a share by 10 to 60% of itself, and typically moves a centre by 0.1 eV, or by 0.3 for an early metal's d and 0.7 for a metal's p."}, "notes": ["Our DFT code projects the states on free atoms' orbitals, made orthogonal by Löwdin's method, and our own script averages over energy, so counts and shares are approximate.", "A shell's centre is the mean energy of the middle 80% of its filled states, over all its element's atoms, and its marks are the means around their 10% and 90% points. Its count includes its share of the bonds, so a formally empty shell has one too.", "Energies are from the Fermi level, and states are counted down to −12 eV, or −17 for La 5d, As 4s, As 4p, Te 5s and Te 5p. A shell may have gaps between its marks, so its centre is a mean and needn't be a level. Weight in a distant band can pull a mark far out, and the centre too.", "Densities of states are of both spins, and are converged to about 5%, except beside narrow peaks and in dips. Those at the Fermi level are averaged over about 0.1 eV, so beside a steep edge they take in its tail.", "The rest of the states lies in shells that aren't named, such as most elements' outer s, or in no orbital, as between the atoms. Most metals' empty p shells aren't projected on, so their neighbours' counts and shares take in part of that weight.", "The d shell of La is wide enough to take in part of the neighbours' states, so its weight in the filled states and at the Fermi level can be too high.", "The f shell of La is empty in the free atom, so its count is mixed in from other states, and its weight in the filled states and at the Fermi level depends much on the projection.", "These states are calculated without spin–orbit coupling, which would split Au 5d and Te 5p."], "caution": "The crystal's structure or ground state is in some doubt; see the notes after the results.", "structure": {"cell": {"a": 7.802, "b": 4.388, "c": 7.841, "beta": 108.91}, "sites": [["La", "2m", 0.2637, 0, 0.7706], ["La", "2n", 0.2435, 0.5, 0.2279], ["Au", "1a", 0, 0, 0], ["As", "1e", 0.5, 0.5, 0], ["Te", "1f", 0, 0.5, 0.5], ["Te", "1g", 0.5, 0, 0.5]], "relaxed_in": "r²SCAN+rVV10", "starting_structure": "a calculated one from the Alexandria database"}, "values": {"filled_shells": {"La 5d": {"electrons_per_atom": 2.1, "centre_eV": null, "lower_mark_eV": null, "upper_mark_eV": -0.2}, "La 4f": {"electrons_per_atom": 0.2, "centre_eV": -2.33, "lower_mark_eV": -5.2, "upper_mark_eV": -0.2}, "Au 5d": {"electrons_per_atom": 9.5, "centre_eV": -5.09, "lower_mark_eV": -5.3, "upper_mark_eV": -4.8}, "As 4s": {"electrons_per_atom": 1.5, "centre_eV": -10.4, "lower_mark_eV": -10.5, "upper_mark_eV": -10.3}, "As 4p": {"electrons_per_atom": 3.8, "centre_eV": -2.41, "lower_mark_eV": -3.3, "upper_mark_eV": -2.1}, "Te 5s": {"electrons_per_atom": 1.6, "centre_eV": -11.82, "lower_mark_eV": -12.0, "upper_mark_eV": -11.6}, "Te 5p": {"electrons_per_atom": 4.4, "centre_eV": -3.53, "lower_mark_eV": -4.4, "upper_mark_eV": -2.6}}, "states_at_the_fermi_level_per_eV_per_atom": 0.72, "mean_states_per_eV_per_atom_in_ranges_from_the_fermi_level": {"−1.5 to 0 eV": 0.33, "−0.3 to 0 eV": 0.75, "0 to 0.3 eV": 0.71, "0 to 1.5 eV": 0.83}, "shares_at_the_fermi_level_percent": {"La 5d": 72, "La 4f": 7, "Te 5p": 3, "As 4p": 1, "Au 5d": 1, "the rest": 15}, "states_at_the_fermi_level_per_eV_per_atom_of_its_element": {"La 5d": 1.03, "La 4f": 0.1, "Au 5d": 0.053, "As 4s": 0.003, "As 4p": 0.069, "Te 5s": 0.01, "Te 5p": 0.098}}, "ground_state": {"method": "r²SCAN+rVV10", "program": "our DFT code", "energy_above_hull_meV_per_atom": 57, "magnetic_order": "ferromagnetic", "kind_of_order_is_decided_in_this_method": false}, "notes_on_the_results": {"notes": ["Part of La 5d lies far down, among the s bands, which pull its lower mark down to −7.1 eV, and can pull its centre too, which comes out at −2.47 eV, so neither is given as a value.", "Within 1.5 eV of the Fermi level the density of states, per eV and atom and averaged over about 0.1 eV, is highest (1.85) at the upper end of that range. Unaveraged, it is under 0.002, as in a gap or a very light band, from about −1.58 to −0.98 eV.", "The remaining notes are on the crystal's structure and ground state.", "The magnetic order is undecided, since the lowest states are too close to rank with confidence. DFT often gives a metal weak moments that the real one lacks, so this one's may not be real."]}, "run_times": {"this_property": ["Our DFT code, r²SCAN+rVV10 single point with density of states, 3 runs (8 atoms, 1,215-point k-mesh for the density of states, spin-polarised): from 2.2 min (768 k-points) to 6.8 min (200 k-points) on 16 vCPUs (AMD EPYC), summing to 11 min."]}}